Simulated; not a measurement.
{"material": "amorphous SiO₂/largely crystalline HfO₂ with an oxide layer of 50% Al and 50% Ti, at 3.6×10¹⁴ cations/cm²", "family": "thinner and thicker dipole layers between amorphous silica and largely crystalline hafnia", "design": {"dopant": "Al", "codopant": "Ti", "share": 50, "cations": 4}, "added_cations_1e14_per_cm2": {"Al": 1.81, "Ti": 1.81}, "method": "Learned potentials made this structure. NEP89 quenched the two films, and PET-MAD relaxed them, and then, with every mass set to 25 u, melted the middle of the stack at 5000 K, held it at 3200 K for 4.5 ps, cooled it to 1400 K in 9 ps and then to 100 K, and relaxed it. r²SCAN at 500 eV (PAW, Γ point, dipole correction) then relaxed it for up to 12 steps, towards 0.12 eV/Å. Atoms tagged 0 stayed where the potentials put them, and those tagged 2 moved as one body. The undoped stacks' and crystalline oxides' values were calculated beforehand in the DFT code, with the same PAW files. A threshold shift is the vacuum step of a blank, which is the same stack with a layer of HfO₂, less this stack's. The blank's layer has as many cations as this one. What HSE06 adds to the blank is taken from a blank with eight. No cell was tested for whether bonds still join the silica to the hafnia.", "check_against_measurements": "At this dose the method failed its check. With La, Al and Y, mean shifts from the blank were 0.165 V off, where predicting no shift gives 0.166, though the three came out in the measured order. From the stack with no layer, which wasn't the check's zero, they were 0.05 V off. The measured values were interpolated or scaled from other doses, and the other elements and quantities are unchecked at this one. Measured with Al alone, in other stacks: +40 mV for each 10¹⁴/cm² (Suarez-Segovia et al., IEEE Electron Device Letters), and +0.12 V for 0.56 nm of its oxide (Zheng et al., IEEE Transactions on Electron Devices, 2022). Measured with Ti alone, in other stacks: about +0.25 V for 1 nm of its oxide (Maeng et al., Applied Physics Letters 96, 082905, 2010).", "limits": "There is no silicon channel, gate metal or fixed charge, and the layer was put at the interface by hand. The potentials have no explicit long-range electrostatics. PET-MAD's energies favour large dipoles more than r²SCAN's do, so it probably exaggerates differences between layers. The slab's free faces can set its gap. The melt's height is fixed by an assumed volume for each oxide, which the added thickness mostly repeats.", "note": "This is one small glass. Its step scatters from glass to glass by 0.6 to 1.2 V, depending on the layer, so only the mean of many is a prediction. A state's shares are as the DFT code divides it among the atoms, and another division would give other shares.", "zero_of_the_shifts": "The blank only adds HfO₂ to HfO₂, which should shift nothing, yet its vacuum step lies 0.21 ± 0.05 V from that of the stack with no layer, for an unknown cause. So the zero of these shifts is unsure by about that much, and those from the blank were mostly more negative than the measured ones.", "threshold_shift_of_all_cells_V": {"mean": 0.027, "standard_error": 0.071, "cells": 127, "mean_from_the_stack_with_no_layer": 0.244}, "r2SCAN": {"vacuum_step_hafnia_less_silica_eV": -3.756, "slab_gap_eV": 1.901, "highest_filled_state_shares": {"O": 0.95, "Si": 0.05, "Hf": 0.0, "Al": 0.0, "Ti": 0.0}, "lowest_empty_state_shares": {"O": 0.2, "Si": 0.0, "Hf": 0.05, "Al": 0.0, "Ti": 0.74}, "threshold_shift_V": 3.092, "largest_force_left_eV_per_angstrom": 0.095, "dopants": {"Al": {"effective_coordination_number": 4.27, "oxygen_bond_angstrom": 1.805, "share_of_its_oxygens_on_Si": 0.56, "share_of_its_oxygens_on_Hf": 0.67}, "Ti": {"effective_coordination_number": 3.96, "oxygen_bond_angstrom": 1.85, "share_of_its_oxygens_on_Si": 0.12, "share_of_its_oxygens_on_Hf": 0.75}}, "Si_O_Si_bridges": 44, "oxygens_on_one_Si": 9, "O_O_bonds": 0}, "structure_from_the_learned_potentials": {"cell_angstrom": [10.5, 10.5, 27.0], "elements": "O Si Si O Si Si O O O O O O O O Si Si O Si O O Si O Si O O O O O O O O O Si Si Si Si O Si O O O O O O O O O Si Si Si O O Si O Si Si Si O O Si O Si O O O O O O O O Si O O O O Hf O Hf Hf O O Hf O O Hf O O O O O O O O O Hf O O O O Hf Hf O Hf Hf Hf O O Hf O Hf O O Hf Hf Hf O Hf O Hf Hf O Hf O O O O O O O O O O O O Hf O O Hf O O Hf Hf O O O O Al O O O Ti Al O Ti O", "tags": "00111101010010011110101010000111100000111001111110000100010111100000100121211221211121122222111212121221122221222221121211111112212111122221121211111111111", "positions_angstrom": [[3.792, 8.636, 7.51], [7.759, 6.128, 5.777], [9.361, 1.047, 9.169], [10.038, 9.321, 12.525], [10.468, 8.738, 8.767], [0.925, 9.22, 11.708], [2.529, 9.743, 5.581], [4.029, 5.015, 9.695], [0.84, 8.974, 7.384], [9.703, 7.32, 8.839], [9.82, 1.981, 7.912], [0.315, 0.647, 5.892], [0.825, 8.746, 10.18], [5.934, 2.507, 5.486], [5.158, 8.145, 8.251], [4.719, 9.78, 10.527], [8.084, 3.558, 14.607], [3.239, 1.02, 8.881], [4.468, 3.456, 14.532], [5.305, 6.587, 7.869], [0.426, 2.116, 13.582], [7.894, 6.068, 7.388], [4.705, 5.004, 11.177], [7.062, 10.428, 5.441], [6.402, 3.138, 9.638], [6.581, 5.103, 5.329], [7.075, 1.338, 7.638], [5.059, 8.904, 5.203], [7.426, 7.683, 5.368], [5.241, 8.396, 9.825], [4.378, 9.296, 12.04], [5.744, 0.509, 10.36], [7.367, 4.194, 10.424], [0.003, 4.905, 5.916], [1.467, 10.311, 6.665], [2.9, 5.617, 5.71], [6.392, 8.9, 7.508], [5.436, 4.038, 5.794], [4.557, 3.505, 11.925], [4.043, 6.176, 12.066], [7.959, 1.315, 9.853], [0.161, 3.307, 5.762], [8.515, 2.015, 5.59], [6.292, 5.303, 10.97], [1.988, 8.412, 12.693], [0.018, 1.297, 10.293], [2.581, 2.046, 10.002], [8.042, 2.812, 13.177], [6.373, 1.533, 9.138], [7.073, 1.446, 6.02], [10.377, 5.223, 7.514], [4.625, 1.343, 8.218], [3.629, 8.592, 5.874], [8.57, 4.929, 9.577], [6.535, 8.962, 5.869], [9.963, 1.967, 6.292], [4.356, 5.309, 8.133], [1.262, 2.579, 12.259], [9.2, 5.596, 5.194], [1.413, 1.588, 10.997], [3.347, 10.136, 9.749], [4.905, 2.653, 13.25], [9.436, 9.966, 8.779], [1.372, 5.433, 5.242], [4.016, 4.548, 5.123], [2.956, 5.472, 7.335], [5.168, 4.098, 7.409], [2.117, 0.875, 7.739], [9.365, 1.835, 13.164], [3.246, 7.139, 5.302], [9.157, 5.873, 8.367], [7.723, 0.132, 14.322], [4.354, 7.594, 21.877], [2.74, 1.77, 16.234], [0.857, 10.408, 21.832], [6.032, 0.258, 17.72], [4.33, 9.36, 18.12], [0.856, 3.788, 20.342], [4.357, 9.04, 20.355], [0.594, 3.298, 14.645], [6.108, 5.203, 19.861], [2.572, 5.615, 17.8], [7.846, 6.591, 18.01], [6.106, 7.18, 16.26], [4.355, 3.787, 20.345], [4.404, 1.009, 13.699], [4.303, 4.228, 18.262], [6.108, 10.453, 19.871], [0.855, 5.154, 21.817], [7.854, 10.407, 21.832], [7.858, 5.155, 21.818], [2.606, 5.202, 19.862], [6.132, 4.239, 16.514], [9.748, 6.891, 16.349], [2.698, 0.313, 17.716], [7.853, 2.35, 21.873], [8.2, 4.029, 18.076], [7.853, 7.594, 21.876], [2.705, 9.737, 15.946], [6.105, 6.45, 21.447], [7.948, 7.993, 16.453], [4.354, 2.348, 21.876], [0.856, 9.042, 20.358], [1.059, 2.829, 16.497], [7.744, 2.874, 16.455], [2.606, 2.673, 20.06], [9.606, 7.927, 20.066], [7.856, 9.041, 20.356], [9.604, 10.454, 19.876], [5.991, 5.697, 17.794], [6.105, 7.927, 20.065], [2.605, 10.454, 19.873], [9.605, 6.448, 21.448], [9.604, 1.206, 21.457], [2.605, 6.449, 21.447], [0.905, 9.304, 18.163], [9.596, 5.542, 17.893], [0.856, 2.35, 21.872], [9.605, 0.363, 17.708], [6.105, 1.202, 21.454], [3.926, 8.308, 14.291], [2.812, 10.154, 13.888], [6.492, 2.088, 13.241], [0.928, 1.305, 17.986], [0.687, 4.137, 18.068], [4.431, 1.458, 17.999], [7.756, 1.317, 17.916], [9.605, 2.675, 20.062], [4.36, 10.406, 21.829], [6.065, 1.719, 16.012], [4.357, 5.153, 21.818], [9.788, 9.489, 16.11], [0.811, 6.701, 18.264], [1.055, 0.701, 14.205], [4.273, 8.213, 16.295], [9.606, 5.202, 19.86], [6.104, 2.674, 20.061], [7.854, 3.789, 20.343], [2.606, 7.928, 20.065], [4.253, 6.732, 17.834], [4.34, 3.076, 16.505], [2.606, 1.204, 21.455], [7.816, 9.316, 18.025], [0.856, 7.594, 21.876], [8.302, 8.117, 14.452], [2.617, 4.295, 16.355], [6.061, 0.574, 14.605], [5.693, 9.781, 15.895], [8.061, 3.632, 11.801], [2.304, 7.201, 16.336], [9.157, 9.609, 14.155], [3.71, 7.744, 12.627], [9.619, 1.985, 16.428], [0.755, 7.976, 16.87], [1.781, 0.154, 11.795]]}, "structure_after_r2SCAN": {"cell_angstrom": [10.5, 10.5, 27.0], "elements": "O Si Si O Si Si O O O O O O O O Si Si O Si O O Si O Si O O O O O O O O O Si Si Si Si O Si O O O O O O O O O Si Si Si O O Si O Si Si Si O O Si O Si O O O O O O O O Si O O O O Hf O Hf Hf O O Hf O O Hf O O O O O O O O O Hf O O O O Hf Hf O Hf Hf Hf O O Hf O Hf O O Hf Hf Hf O Hf O Hf Hf O Hf O O O O O O O O O O O O Hf O O Hf O O Hf Hf O O O O Al O O O Ti Al O Ti O", "tags": "00111101010010011110101010000111100000111001111110000100010111100000100121211221211121122222111212121221122221222221121211111112212111122221121211111111111", "positions_angstrom": [[3.792, 8.636, 7.51], [7.759, 6.128, 5.777], [9.335, 1.052, 9.152], [10.058, 9.604, 12.469], [10.445, 8.752, 8.745], [0.924, 9.376, 11.647], [2.529, 9.743, 5.581], [3.98, 5.107, 9.692], [0.84, 8.974, 7.384], [9.706, 7.324, 8.851], [9.82, 1.981, 7.912], [0.315, 0.647, 5.892], [0.813, 8.826, 10.158], [5.934, 2.507, 5.486], [5.158, 8.145, 8.251], [4.714, 9.84, 10.493], [8.07, 3.855, 14.502], [3.234, 1.053, 8.859], [4.473, 3.75, 14.42], [5.305, 6.587, 7.869], [0.464, 2.352, 13.483], [7.894, 6.068, 7.388], [4.693, 5.151, 11.139], [7.062, 10.428, 5.441], [6.375, 3.175, 9.624], [6.581, 5.103, 5.329], [7.075, 1.338, 7.638], [5.059, 8.904, 5.203], [7.426, 7.683, 5.368], [5.214, 8.433, 9.832], [4.347, 9.45, 12.037], [5.747, 0.554, 10.354], [7.337, 4.252, 10.365], [0.003, 4.905, 5.916], [1.467, 10.311, 6.665], [2.9, 5.617, 5.71], [6.392, 8.9, 7.508], [5.436, 4.038, 5.794], [4.511, 3.642, 11.84], [4.071, 6.325, 12.059], [7.954, 1.364, 9.856], [0.161, 3.307, 5.762], [8.515, 2.015, 5.59], [6.284, 5.387, 10.913], [1.968, 8.564, 12.648], [0.014, 1.293, 10.27], [2.583, 2.136, 9.929], [8.055, 3.007, 13.133], [6.364, 1.566, 9.118], [7.073, 1.446, 6.02], [10.377, 5.223, 7.514], [4.625, 1.343, 8.218], [3.629, 8.592, 5.874], [8.573, 4.94, 9.561], [6.535, 8.962, 5.869], [9.963, 1.967, 6.292], [4.356, 5.309, 8.133], [1.234, 2.763, 12.116], [9.2, 5.596, 5.194], [1.4, 1.709, 10.907], [3.326, 10.187, 9.753], [4.888, 2.87, 13.179], [9.398, 9.97, 8.767], [1.372, 5.433, 5.242], [4.016, 4.548, 5.123], [2.956, 5.472, 7.335], [5.168, 4.098, 7.409], [2.117, 0.875, 7.739], [9.382, 2.026, 13.167], [3.246, 7.139, 5.302], [9.157, 5.873, 8.367], [7.768, 0.52, 14.45], [4.326, 8.13, 21.766], [2.705, 2.228, 16.138], [0.829, 10.944, 21.721], [6.019, 0.718, 17.628], [4.317, 9.839, 18.051], [0.828, 4.324, 20.231], [4.329, 9.576, 20.244], [0.634, 3.587, 14.487], [6.08, 5.739, 19.749], [2.531, 6.09, 17.679], [7.816, 7.109, 17.908], [6.09, 7.57, 16.134], [4.327, 4.323, 20.233], [4.404, 1.26, 13.639], [4.275, 4.71, 18.152], [6.08, 10.989, 19.759], [0.827, 5.69, 21.706], [7.826, 10.943, 21.72], [7.83, 5.691, 21.706], [2.578, 5.738, 19.75], [6.095, 4.666, 16.383], [9.711, 7.374, 16.25], [2.685, 0.777, 17.585], [7.825, 2.886, 21.762], [8.122, 4.554, 17.974], [7.825, 8.13, 21.764], [2.81, 10.178, 15.834], [6.077, 6.986, 21.336], [7.871, 8.491, 16.33], [4.326, 2.884, 21.764], [0.828, 9.578, 20.246], [1.043, 3.298, 16.378], [7.693, 3.309, 16.372], [2.578, 3.209, 19.948], [9.578, 8.463, 19.954], [7.828, 9.577, 20.245], [9.576, 10.99, 19.764], [5.989, 6.137, 17.66], [6.077, 8.463, 19.953], [2.577, 10.99, 19.761], [9.577, 6.984, 21.336], [9.576, 1.742, 21.345], [2.577, 6.985, 21.336], [0.894, 9.806, 18.067], [9.552, 6.041, 17.779], [0.828, 2.886, 21.76], [9.588, 0.854, 17.598], [6.077, 1.738, 21.343], [3.899, 8.526, 14.254], [2.84, 10.368, 13.717], [6.486, 2.312, 13.22], [0.916, 1.79, 17.873], [0.662, 4.651, 17.947], [4.409, 1.93, 17.896], [7.728, 1.81, 17.85], [9.577, 3.211, 19.95], [4.332, 10.942, 21.718], [6.038, 2.107, 15.941], [4.329, 5.689, 21.706], [9.801, 9.945, 16.034], [0.756, 7.2, 18.197], [1.11, 0.969, 14.124], [4.261, 8.631, 16.224], [9.578, 5.738, 19.748], [6.076, 3.21, 19.95], [7.826, 4.325, 20.231], [2.578, 8.464, 19.954], [4.238, 7.184, 17.736], [4.307, 3.509, 16.397], [2.578, 1.74, 21.344], [7.797, 9.815, 17.932], [0.828, 8.13, 21.765], [8.339, 8.529, 14.359], [2.6, 4.762, 16.235], [6.085, 0.927, 14.554], [5.75, 10.132, 15.842], [8.072, 3.747, 11.738], [2.248, 7.664, 16.268], [9.204, 10.018, 14.078], [3.681, 7.886, 12.606], [9.594, 2.484, 16.371], [0.702, 8.448, 16.798], [1.818, 0.305, 11.754]]}, "run_times": ["melt and quench of 2 cells with the learned potential PET-MAD, 64 runs (155 atoms): 1,878 to 4,129 s each on 4 vCPUs (AMD EPYC, Intel Xeon).", "r²SCAN relaxation, 128 runs (155 atoms): 105 to 705 s each on 16 vCPUs (AMD EPYC, Intel Xeon).", "HSE06 single point, 4 runs (155 atoms): 358 to 824 s each on 16 vCPUs (AMD EPYC, Intel Xeon)."]}